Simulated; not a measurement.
{"formula": "LaPt9In2", "space_group": "R-3m", "property": "orbital make-up of the electronic states", "method": {"name": "r²SCAN, with Löwdin's projections of the states", "program": "our DFT code", "known_error": "In our tests on 61 crystals, our DFT code and VASP agreed within 0.05 eV on a centre and 1 point on a share nine times in ten, but another choice of orbitals often changes a share by 10 to 60% of itself, and typically moves a centre by 0.1 eV, or by 0.3 for an early metal's d and 0.7 for a metal's p."}, "notes": ["Our DFT code projects the states on free atoms' orbitals, made orthogonal by Löwdin's method, and our own script averages over energy, so counts and shares are approximate.", "A shell's centre is the mean energy of the middle 80% of its filled states, over all its element's atoms, and its marks are the means around their 10% and 90% points. Its count includes its share of the bonds, so a formally empty shell has one too.", "Energies are from the Fermi level, and states are counted down to −12 eV, or −17 for La 5d, In 5s and In 5p. A shell may have gaps between its marks, so its centre is a mean and needn't be a level. Weight in a distant band can pull a mark far out, and the centre too.", "Densities of states are of both spins, and are converged to about 5%, except beside narrow peaks and in dips. Those at the Fermi level are averaged over about 0.1 eV, so beside a steep edge they take in its tail.", "The rest of the states lies in shells that aren't named, such as most elements' outer s, or in no orbital, as between the atoms. Most metals' empty p shells aren't projected on, so their neighbours' counts and shares take in part of that weight.", "The d shell of La is wide enough to take in part of the neighbours' states, so its weight in the filled states and at the Fermi level can be too high.", "The f shell of La is empty in the free atom, so its count is mixed in from other states, and its weight in the filled states and at the Fermi level depends much on the projection.", "These states are calculated without spin–orbit coupling, which would split In 5p and Pt 5d."], "values": {"filled_shells": {"La 5d": {"electrons_per_atom": 2.0, "centre_eV": -3.23, "lower_mark_eV": -6.1, "upper_mark_eV": -0.7}, "La 4f": {"electrons_per_atom": 0.2, "centre_eV": -1.9, "lower_mark_eV": -4.8, "upper_mark_eV": -0.3}, "Pt 5d": {"electrons_per_atom": 8.9, "centre_eV": -3.19, "lower_mark_eV": -5.7, "upper_mark_eV": -0.9}, "In 5s": {"electrons_per_atom": 1.3, "centre_eV": -4.82, "lower_mark_eV": -8.2, "upper_mark_eV": -0.3}, "In 5p": {"electrons_per_atom": 1.8, "centre_eV": -4.36, "lower_mark_eV": -7.6, "upper_mark_eV": -1.4}}, "states_at_the_fermi_level_per_eV_per_atom": 0.5, "mean_states_per_eV_per_atom_in_ranges_from_the_fermi_level": {"−1.5 to 0 eV": 1.11, "−0.3 to 0 eV": 0.78, "0 to 0.3 eV": 0.42, "0 to 1.5 eV": 0.38}, "shares_at_the_fermi_level_percent": {"Pt 5d": 71, "In 5p": 5, "In 5s": 5, "La 5d": 3, "La 4f": 1, "the rest": 16}, "states_at_the_fermi_level_per_eV_per_atom_of_its_element": {"La 5d": 0.18, "La 4f": 0.06, "Pt 5d": 0.48, "In 5s": 0.14, "In 5p": 0.15}}, "structure": {"cell": {"a": 5.421, "c": 25.827}, "sites": [["La", "3a", 0, 0, 0], ["Pt", "3b", 0, 0, 0.5], ["Pt", "6c", 0, 0, 0.3333], ["Pt", "18h", 0.1641, 0.8359, 0.2474], ["In", "6c", 0, 0, 0.142]], "relaxed_in": "r²SCAN", "starting_structure": "a calculated one from the Alexandria database"}, "ground_state": {"method": "r²SCAN", "program": "our DFT code", "energy_above_hull_meV_per_atom": 105, "magnetic_order": "none"}, "notes_on_the_results": {"notes": ["Within 1.5 eV of the Fermi level the density of states, per eV and atom and averaged over about 0.1 eV, is highest (1.63) at −1.35 eV. Within 1.5 eV of the Fermi level it is lowest (0.21) at +1.15 eV."]}, "run_times": {"this_property": ["Our DFT code, r²SCAN single point with density of states (12 atoms, 8×8×8 k-mesh, 14×14×14 k-mesh for the density of states): 1.8 min on 16 vCPUs (Intel Xeon)."]}}